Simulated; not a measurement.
{"formula": "Na4Mg(SCN)6", "space_group": "P-31c", "property": "phonon spectrum", "method": {"name": "harmonic phonons by finite displacements in r²SCAN", "program": "The DFT code for the forces and phonopy 4.13 for the interpolation, with our own scripts for the force constants and sums", "known_error": "In our tests of r²SCAN on insulators without moments, the highest optical frequency at Γ, without any longitudinal shift, was typically 1.3% from the measured one (91 crystals) and the entropy at 298 K 1.2% (62), with nine in ten within about 6 and 4%, but one soft polar mode was 30% too low."}, "notes": ["The force constants are from frozen waves at 4 distinct wavevectors, on a superlattice that is at least 17 Å across.", "The LO–TO splitting is from Born charges and ε∞ found by perturbation theory with r²SCAN.", "The optical frequencies at Γ are without the shift of the longitudinal modes.", "The sums over the modes are given whether or not the crystal survives to each temperature, and leave out anharmonicity and thermal expansion.", "An instability between the calculated wavevectors could be missed, as could a weak one to a uniform strain.", "The Debye temperature is that of a Debye spectrum with the same mean frequency, and can lie far from the usual one, which rests on the sound waves.", "The dispersion's lines are in the reciprocal axes of the conventional cell, and run from Γ up to the wave that doubles the primitive cell. A point with * is interpolated, which is least sure for the lowest branches, and can make a real mode imaginary. At ζ = 0 the longitudinal modes have their shift for that direction. Only the lowest and the highest modes are listed, and … stands for the rest.", "The remaining notes are on the crystal's structure and ground state.", "The gap in r²SCAN is typically 20 to 30% too narrow, by our tests."], "structure": {"cell": {"a": 8.609, "c": 13.839}, "sites": [["Na", "2b", 0, 0, 0], ["Na", "2c", "1/3", "2/3", 0.25], ["Na", "4f", "1/3", "2/3", 0.5252], ["Mg", "2d", "2/3", "1/3", 0.25], ["C", "12i", 0.0036, 0.3438, 0.1356], ["N", "12i", 0.1309, 0.4695, 0.6565], ["S", "12i", 0.1608, 0.3529, 0.3918]], "relaxed_in": "r²SCAN", "starting_structure": "a measured one from the Crystallography Open Database"}, "values": {"has_imaginary_modes": false, "highest_frequency_cm-1": 2176, "optical_frequencies_at_gamma_cm-1": [45, 45, 48, 51, 51, 67, 67, 69, 69, 69, 69, 69, 76, 76, 77, 77, 81, 83, 83, 90, 90, 90, 91, 91, 97, 100, 100, 100, 100, 100, 104, 112, 112, 114, 114, 125, 127, 127, 128, 128, 130, 131, 131, 133, 133, 133, 136, 136, 142, 143, 146, 154, 154, 157, 157, 163, 163, 164, 164, 169, 169, 178, 178, 178, 179, 179, 187, 195, 196, 200, 200, 202, 202, 210, 211, 214, 214, 215, 215, 239, 253, 316, 316, 318, 318, 356, 374, 482, 482, 483, 484, 484, 484, 486, 486, 488, 488, 490, 490, 491, 491, 492, 492, 492, 495, 495, 495, 495, 495, 496, 496, 818, 818, 818, 818, 823, 823, 824, 824, 829, 829, 830, 830, 2141, 2141, 2141, 2141, 2145, 2149, 2149, 2150, 2150, 2151, 2160, 2170], "highest_longitudinal_frequency_at_gamma_cm-1": 2173, "frequencies_at_zone_boundary_cm-1": {"A": [24, 24, 24, 24, 50, 50, 64, 64, 67, 67, 67, 67, 69, 69, 69, 69, 75, 75, 75, 75, 81, 81, 81, 81, 86, 86, 100, 100, 100, 100, 101, 101, 112, 112, 114, 114, 114, 114, 123, 123, 128, 128, 128, 128, 130, 130, 133, 133, 133, 133, 142, 142, 146, 146, 159, 159, 159, 159, 162, 162, 162, 162, 169, 169, 178, 178, 178, 178, 183, 183, 195, 195, 201, 201, 201, 201, 215, 215, 215, 215, 219, 219, 249, 249, 317, 317, 317, 317, 374, 374, 482, 482, 483, 483, 485, 485, 485, 485, 490, 490, 490, 490, 491, 491, 491, 491, 493, 493, 495, 495, 495, 495, 498, 498, 818, 818, 818, 818, 823, 823, 823, 823, 829, 829, 830, 830, 2141, 2141, 2141, 2141, 2149, 2149, 2149, 2149, 2149, 2149, 2166, 2166], "M": [35, 41, 44, 51, 51, 54, 57, 57, 60, 63, 65, 69, 71, 71, 73, 77, 78, 78, 82, 82, 87, 88, 90, 90, 92, 93, 95, 95, 97, 98, 99, 100, 106, 108, 109, 111, 113, 114, 116, 118, 120, 126, 126, 130, 132, 132, 134, 134, 135, 137, 138, 139, 139, 148, 158, 158, 158, 161, 161, 163, 164, 168, 169, 171, 173, 174, 178, 180, 180, 181, 194, 194, 198, 201, 206, 207, 210, 211, 214, 216, 219, 220, 239, 242, 318, 321, 331, 341, 355, 358, 483, 484, 484, 484, 484, 485, 486, 486, 488, 488, 489, 489, 491, 491, 492, 492, 493, 494, 494, 494, 495, 496, 497, 498, 819, 819, 819, 820, 824, 824, 825, 826, 827, 828, 828, 828, 2141, 2141, 2142, 2144, 2148, 2149, 2149, 2149, 2150, 2151, 2175, 2176], "L": [46, 46, 50, 50, 54, 54, 56, 56, 63, 63, 67, 67, 71, 71, 72, 72, 76, 76, 80, 80, 82, 82, 85, 85, 90, 90, 94, 94, 101, 101, 104, 104, 111, 111, 114, 114, 115, 115, 116, 116, 124, 124, 124, 124, 132, 132, 133, 133, 133, 133, 139, 139, 144, 144, 156, 156, 160, 160, 162, 162, 170, 170, 172, 172, 174, 174, 178, 178, 180, 180, 194, 194, 200, 200, 204, 204, 209, 209, 215, 215, 221, 221, 240, 240, 319, 319, 335, 335, 357, 357, 484, 484, 484, 484, 484, 484, 486, 486, 488, 488, 489, 489, 491, 491, 492, 492, 493, 493, 495, 495, 496, 496, 497, 497, 819, 819, 820, 820, 824, 824, 825, 825, 827, 827, 828, 828, 2141, 2141, 2143, 2143, 2146, 2146, 2149, 2149, 2153, 2153, 2174, 2174]}, "dispersion_cm-1": {"(ζ, 0, 0)": {"ζ = 0": [0, 0, 0, 45, 45, 48, 51, 51, 67, 69, 69, 69, 69, 69, 70, 76, 76, 77, 77, 81, 83, 83, 90, "…", 2150, 2150, 2151, 2160, 2170, 2173], "ζ = 1/4*": [20, 28, 39, 47, 49, 50, 55, 56, 61, 65, 66, 67, 68, 72, 73, "…", 2149, 2152, 2155, 2173, 2175], "ζ = 1/2": [35, 41, 44, 51, 51, 54, 57, 57, 60, 63, 65, 69, 71, 71, 73, "…", 2149, 2150, 2151, 2175, 2176]}, "(ζ, ζ, 0)": {"ζ = 0": [0, 0, 0, 45, 45, 48, 51, 51, 67, 69, 69, 69, 69, 69, 70, 76, 76, 77, 77, 81, 83, 83, 90, "…", 2150, 2150, 2151, 2160, 2170, 2173], "ζ = 1/3*": [41, 41, 49, 49, 50, 54, 58, 58, 61, 61, 61, 63, 72, 74, 76, 77, 77, 82, 82, 87, 87, 88, 88, "…", 2144, 2146, 2148, 2148, 2148, 2151, 2151, 2176, 2176], "ζ = 1/2": [35, 41, 44, 51, 51, 54, 57, 57, 60, 63, 65, 69, 71, 71, 73, "…", 2149, 2150, 2151, 2175, 2176]}, "(0, 0, ζ)": {"ζ = 0": [0, 0, 0, 45, 45, 48, 51, 51, 67, 67, 69, 69, 69, 69, 71, 76, 76, 77, 77, 81, 83, 83, 90, 90, 90, 91, 91, "…", 2149, 2149, 2150, 2150, 2155, 2160, 2170], "ζ = 1/4*": [12, 12, 26, 36, 36, 52, 59, 59, 67, 67, 69, 69, 70, 71, 71, 71, 74, 74, 77, 77, 82, 82, 84, 84, 87, "…", 2149, 2149, 2150, 2150, 2152, 2162, 2169], "ζ = 1/2": [24, 24, 24, 24, 50, 50, 64, 64, 67, 67, 67, 67, 69, 69, 69, 69, 75, 75, 75, 75, 81, 81, 81, 81, 86, 86, 100, 100, 100, 100, 101, 101, 112, 112, 114, 114, 114, 114, 123, 123, 128, 128, 128, 128, 130, 130, "…", 830, 830, 2141, 2141, 2141, 2141, 2149, 2149, 2149, 2149, 2149, 2149, 2166, 2166]}}, "density_of_states": {"bin_width_cm-1": 200, "percent_of_modes": [53, 13, 17, 0, 9, 0, 0, 0, 0, 0, 9]}, "mean_frequency_cm-1": 437, "mean_frequency_by_element_cm-1": {"Na": 129, "Mg": 300, "C": 757, "N": 562, "S": 220}, "debye_temperature_of_the_mean_frequency_K": 838, "widest_gap_cm-1": 1310, "branch_groups": [{"branches": 82, "range_cm-1": [0, 232], "kinetic_energy_percent": {"S": 36, "Na": 29, "N": 24, "C": 10}}, {"branches": 2, "range_cm-1": [239, 253], "kinetic_energy_percent": {"N": 54, "C": 22, "Na": 21}}, {"branches": 6, "range_cm-1": [316, 374], "kinetic_energy_percent": {"Mg": 81}}, {"branches": 24, "range_cm-1": [482, 499], "kinetic_energy_percent": {"C": 71, "N": 24}}, {"branches": 12, "range_cm-1": [818, 830], "kinetic_energy_percent": {"N": 39, "S": 39, "C": 21}}, {"branches": 12, "range_cm-1": [2140, 2176], "kinetic_energy_percent": {"C": 60, "N": 40}}], "zero_point_energy_meV_per_atom": 81.2, "vibrational_free_energy_meV_per_atom": {"50 K": 81, "100 K": 77, "200 K": 62, "298 K": 38, "600 K": -69, "1000 K": -265}, "vibrational_entropy_J_per_K_mol_atoms": {"50 K": 3.4, "100 K": 9.6, "200 K": 19.5, "298 K": 26.6, "600 K": 40.9, "1000 K": 52.5}, "isochoric_heat_capacity_J_per_K_mol_atoms": {"50 K": 6.3, "100 K": 11.7, "200 K": 16.6, "298 K": 19.0, "600 K": 21.9, "1000 K": 23.3}, "isochoric_specific_heat_at_298_K_J_per_g_K": 0.938, "mean_on_site_force_constant_N_per_m": {"Na": 26, "Mg": 148, "C": 772, "N": 624, "S": 218}, "rms_displacement_along_one_axis_at_298_K_Å": {"Na": 0.189, "Mg": 0.134, "C": 0.147, "N": 0.168, "S": 0.172}, "rms_displacement_along_one_axis_at_0_K_Å": {"Na": 0.083, "Mg": 0.059, "C": 0.07, "N": 0.079, "S": 0.07}, "rms_displacement_by_axis_at_298_K_Å": {"Na": {"c": 0.175, "perpendicular to c": 0.196}, "Mg": {"c": 0.138, "perpendicular to c": 0.132}, "C": {"c": 0.149, "perpendicular to c": 0.146}, "N": {"c": 0.18, "perpendicular to c": 0.162}, "S": {"c": 0.188, "perpendicular to c": 0.163}}}, "ground_state": {"method": "r²SCAN", "program": "dft", "energy_above_hull_meV_per_atom": 93, "magnetic_order": "none"}, "notes_on_the_results": {"notes": ["The zone's boundary is listed only where a wave doubles the cell. The softest mode there has 40% of its kinetic energy on S, 20% on Na, 19% on N and 15% on C, and moves the atoms mostly perpendicular to c."]}, "run_times": {"this_property": ["r²SCAN single point, 111 runs: from 13 s (46 atoms, 24 k-points) to 50 s (92 atoms, 12 k-points) on 16 vCPUs (AMD EPYC), summing to 63 min.", "r²SCAN DFPT permittivity and Born charges with their ground state (46 atoms, 12 k-points, further k-points of its own for the field's response): 35 s on 16 vCPUs (AMD EPYC).", "phonopy, phonon spectrum and thermal properties from given force constants (46 atoms): 21 s on 4 vCPUs (Intel Xeon).", "phonopy, phonon density of states from given force constants (46 atoms): 7 s on 4 vCPUs (Intel Xeon).", "phonopy, phonon dispersion from given force constants (46 atoms): 3 s on 4 vCPUs (Intel Xeon).", "Together these used 17 vCPU-hours."]}}